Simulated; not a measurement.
{"formula": "Ba2CuNpS5", "space_group": "Cmc2_1", "property": "Mössbauer parameters", "of": {"nucleus": "237Np"}, "method": {"name": "r²SCAN+rVV10", "program": "dft", "known_error": "In our tests its isomer shifts missed 6 measured ones by 6 mm/s on average, of a range of 92."}, "notes": ["The parameters are for atoms at rest. They are calculated with harder PAW data than usual. Velocities are for the γ ray of 59.54 keV. The coupling is eQVzz, for the ground level's tabulated quadrupole moment Q of +3886 mb (Stone, IAEA, INDC(NDS)-0833, 2021).", "The isomer shift is against NpAl₂, from the density at the nucleus by a straight line that is fitted to the measured shifts of 6 sites. So few sites, of which only one is in a metal, make the known error itself unsure. The one of Np(VI) was missed by 16 mm/s when it was left out of the fit. We haven't compared this nucleus's calculated couplings with measured ones.", "Spin–orbit coupling is left out, which can move the gradients at and beside Np. In our tests it moved some heavy elements' by next to nothing, and Bi's in Bi₂Se₃ by over half.", "The gradients are those of the magnetic state, whose order, uneven filling of the orbitals or slight distortion can give a site a gradient or an asymmetry that the structure's symmetry forbids.", "The remaining notes are on the crystal's structure and ground state.", "A partly filled 5f shell has several states in r²SCAN, and a calculation can end in one that is up to 0.1 eV per atom above the lowest, with another gap and another ranking of the magnetic orders.", "The ground state's moments on neptunium are the spins alone, without the orbital moments that spin–orbit coupling brings. The real moments on neptunium, and their order, may be quite different, or they may vanish.", "r²SCAN puts the filled 5f levels of neptunium too high and the empty ones too low, so the real gap may be much wider than r²SCAN's.", "r²SCAN+rVV10 can choose the wrong magnetic order, or give one to a crystal that really has none."], "caution": "The crystal's structure or ground state is in some doubt; see the notes after the results.", "structure": {"cell": {"a": 4.088, "b": 17.427, "c": 12.789}, "sites": [["Ba", "4a", 0, 0.1164, 0], ["Ba", "4a", 0, 0.1202, 0.364], ["Cu", "4a", 0, 0.4365, 0.2702], ["Np", "4a", 0, 0.1936, 0.6751], ["S", "4a", 0, 0.0469, 0.6832], ["S", "4a", 0, 0.3022, 0.0365], ["S", "4a", 0, 0.3065, 0.3164], ["S", "4a", 0, 0.341, 0.681], ["S", "4a", 0, 0.5001, 0.4235]], "relaxed_in": "r²SCAN+rVV10", "starting_structure": "a calculated one from the Alexandria database"}, "values": {"sites": {"Np": {"isomer_shift_mm_per_s": -11, "quadrupole_coupling_mm_per_s": null}}}, "ground_state": {"method": "r²SCAN+rVV10", "program": "dft", "energy_above_hull_meV_per_atom": 56, "magnetic_order": "antiferromagnetic"}, "notes_on_the_results": {"notes": ["At Np the calculation gives a quadrupole coupling eQVzz of +32.01 mm/s, from Vzz = +16.4 at 74° to its shortest bond (to S) and η = 0.38, with Vzz in 10²¹ V/m².", "No quadrupole coupling is given as a value, since the f shell may be partly filled, and this calculation can't be relied on for which of its orbitals are filled.", "No hyperfine field is given, since at Np it usually comes mostly from the 5f electrons' orbital moment, which needs spin–orbit coupling.", "The remaining notes are on the crystal's structure and ground state.", "The ground state's band edges weren't searched for again with spin–orbit coupling, so its gap with that may be too wide."]}, "run_times": {"this_property": ["r²SCAN+rVV10 single point with electric field gradients (36 atoms, 60 k-points, spin-polarised, 800 eV cutoff): 6.3 min on 32 vCPUs (Intel Xeon)."]}}